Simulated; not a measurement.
{"formula": "CdZn3Te4", "space_group": "P-43m", "property": "quasiparticle band gap", "method": {"name": "G₀W₀ from r²SCAN, without phonons or spin–orbit coupling, but for the values that name the coupling", "program": "our DFT code", "known_error": "In our tests on 16 semiconductors with heavy atoms, none an oxide, G₀W₀ from r²SCAN missed the measured band gap by 0.2 eV on average without spin–orbit coupling, and by 0.13 with it."}, "notes": ["For the gap with spin–orbit coupling, each band edge is moved as the coupling moves it in r²SCAN.", "Our DFT code gives the quasiparticle levels, and our own scripts extrapolate them in plane waves and k-points and interpolate them onto a denser mesh of k-points."], "values": {"band_gap_eV": 2.28, "gap_type": "direct", "valence_top_at": "Γ", "conduction_bottom_at": "Γ", "least_direct_gap_eV": 2.28, "numerical_error_eV": 0.06, "quasiparticle_weight_at_valence_top": 0.78, "quasiparticle_weight_at_conduction_bottom": 0.8, "gap_between_the_same_states_in_r²SCAN_eV": 1.6, "gap_between_the_same_states_with_bare_exchange_eV": 7.4, "band_gap_with_spin_orbit_eV": 2.01, "least_direct_gap_with_spin_orbit_eV": 2.01}, "structure": {"cell": {"a": 6.192}, "sites": [["Cd", "1a", 0, 0, 0], ["Zn", "3c", 0, 0.5, 0.5], ["Te", "4e", 0.2598, 0.2598, 0.2598]], "relaxed_in": "r²SCAN+rVV10", "starting_structure": "an ordered model of a disordered alloy, made by putting other elements into a structure from the Materials Project or the Crystallography Open Database and relaxing it with the learned potential PET-OMat"}, "ground_state": {"method": "r²SCAN+rVV10", "program": "our DFT code", "energy_above_hull_meV_per_atom": 11, "band_gap_eV": 1.57, "band_gap_with_spin_orbit_eV": 1.3, "magnetic_order": "none"}, "repeats": [{"of": "G₀W₀", "report": ["VASP repeated G₀W₀ from r²SCAN on the ground state's structure, with its own PAW files, on 4 k-points. VASP also repeated the runs that extrapolate the basis, up to a cutoff of 165 eV in the screening, on a coarse mesh. The corrections for finer meshes and higher cutoffs are our DFT code's.", "Band gap by G₀W₀: 2.28 eV with VASP's runs in place of those of our DFT code, against 2.28 from our DFT code alone.", "G₀W₀ was repeated only on a coarser k-mesh and with the smaller bases, with no estimate of the repeat's own error. The corrections for finer meshes and for the largest basis are our DFT code's in both results, and are unchecked."]}, {"of": "G₀W₀ with spin–orbit coupling", "report": ["VASP repeated G₀W₀ from r²SCAN on the ground state's structure, with its own PAW files, on 4 k-points. VASP also repeated the runs that extrapolate the basis, up to a cutoff of 165 eV in the screening, on a coarse mesh. The corrections for finer meshes and higher cutoffs are our DFT code's. So is the effect of spin–orbit coupling.", "Band gap in G₀W₀, with spin–orbit coupling: 2.01 eV with VASP's runs in place of those of our DFT code, against 2.01 from our DFT code alone.", "G₀W₀ was repeated only on a coarser k-mesh and with the smaller bases, with no estimate of the repeat's own error. The corrections for finer meshes and for the largest basis are our DFT code's in both results, and are unchecked."]}], "notes_on_the_results": {"notes": ["G₀W₀ starts from r²SCAN without rVV10, whose gap on this structure is 1.60 eV.", "On 54 k-points, with the screening and the empty bands cut off at 100 eV, G₀W₀'s gap is an unconverged 2.26 eV. Extrapolating the mesh, from 27 and 54 points, changes that by +0.03 eV. Extrapolating the basis, by runs with harder PAW files and cutoffs of up to 260 eV on a coarser mesh, and by a remainder that is fitted to higher cutoffs in small cells, changes it by −0.01 eV. The numerical error is about ±0.06 eV, mostly from the basis."]}, "run_times": {"this_property": ["Our DFT code, G₀W₀@r²SCAN quasiparticle energies with their ground state, 4 runs (8 atoms): from 9 s (4 k-points, 599 bands, 100 eV screening cutoff) to 35 s (3×3×3 k-mesh, 599 bands, 100 eV screening cutoff) on 4 vCPUs (AMD EPYC), summing to 83 s.", "Our DFT code, G₀W₀@r²SCAN quasiparticle energies with their ground state, 2 runs (8 atoms): 29 s (4 k-points, 2,332 bands, 260 eV screening cutoff) and 31 s (54 k-points, 599 bands, 100 eV screening cutoff) on 16 vCPUs (AMD EPYC).", "Our DFT code, r²SCAN+rVV10 single point with band energies (8 atoms, 54 k-points, bands at 6 k-points): 10 s on 4 vCPUs (AMD EPYC).", "Our DFT code, r²SCAN single point, 2 runs (8 atoms): 6 s (54 k-points) and 10 s (256 k-points) on 4 vCPUs (AMD EPYC).", "Our DFT code, r²SCAN single point with band energies, 2 runs (8 atoms, 54 k-points): 9 s (bands at 8 k-points) and 10 s (bands at 19 k-points) on 4 vCPUs (AMD EPYC).", "Our DFT code, r²SCAN+SOC single point with band energies (8 atoms, 54 k-points, with a search for the band edges over many further k-points): 12 s on 16 vCPUs (AMD EPYC).", "Together these used 28 vCPU-minutes."]}}